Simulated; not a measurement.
{"formula": "CrAu8", "space_group": "I4/mmm", "property": "magnetic ground state among collinear orders", "method": {"name": "r²SCAN", "program": "dft", "known_error": "On metals of V to Ni other than oxides and halides in our tests, it told rightly whether a magnet has a net moment or is an antiferromagnet in 82 of 96, made strong magnets' net moments 14% too large on average, and gave moments to 13 of 22 that have no magnetic order. Its competing phases and elements may have used one too. Put on one zero, their energies agreed within 0.13 meV per atom in nine of ten, but about one magnetic run in fifty ended in another state."}, "notes": ["The moments are spins alone, and a site's is that within a sphere whose radius is about 0.4 of its atom's shortest bond.", "A label such as Au1 counts that element's sites, in the structure's order.", "The values with spin–orbit coupling rest on a further run, with no atom moved and the spins started along c. All the others leave it out.", "Moments that are too large can reverse the polarisation's sign, as they do in iron.", "r²SCAN puts the magnetic metals Cr, Fe and Co too low in energy beside many of their compounds, so one that has been made can seem unstable, most of all where that element is among its competing phases.", "In our tests r²SCAN made most magnetic metals' net moments too large, a few by over half. A weak moment can be several times too large, and even a large one may not be real."], "caution": "Some of these results are doubtful; see the notes after them.", "values": {"magnetic_order": "ferromagnetic", "kind_of_order_is_decided_in_this_method": true, "net_moment_μB_per_formula_unit": 4.55, "magnetisation_T": 0.34, "site_moments_μB": {"Cr": 3.85, "Au1": 0.05, "Au2": 0.05}, "spin_polarisation_at_fermi_level_percent": -18, "with_spin_orbit": {"sizes_of_spin_moments_μB": {"Cr": 3.81}, "net_spin_moment_μB_per_formula_unit": 4.35}, "without_it_on_the_same_k_points": {"sizes_of_spin_moments_μB": {"Cr": 3.83}, "net_spin_moment_μB_per_formula_unit": 4.37}, "list_of_orders": [{"order": "parallel spins", "energy_meV_per_magnetic_atom": 0}, {"order": "spins opposed in none of the Cr–Cr pairs at 4.09 Å and 1/4 at 6.50 Å", "energy_meV_per_magnetic_atom": 37}, {"order": "spins opposed in all of the Cr–Cr pairs at 4.09 Å and half at 6.50 Å", "energy_meV_per_magnetic_atom": 50}, {"order": "spins opposed in none of the Cr–Cr pairs at 4.09 Å and all at 6.50 Å", "energy_meV_per_magnetic_atom": 51}]}, "structure": {"cell": {"a": 8.729, "c": 4.094}, "sites": [["Cr", "2a", 0, 0, 0], ["Au", "8h", 0.3366, 0.3366, 0], ["Au", "8i", 0.3305, 0, 0]], "relaxed_in": "r²SCAN", "starting_structure": "a calculated one from the Alexandria database"}, "ground_state": {"method": "r²SCAN", "program": "dft", "energy_above_hull_meV_per_atom": 8}, "notes_on_the_results": {"notes": ["By their coarse meshes of k-points, the list's energies can be several meV off.", "The polarisation is averaged over about 0.1 eV, and is negative since it favours the minority spin.", "This is the lowest state found from five collinear starts. The list's distances and energies, per Cr, are from rougher runs with fewer k-points, on the structure relaxed from parallel spins. With the two compared states relaxed and with the full k-points, the best other state of short period lies 53 meV per Cr higher. An order that turns over less often, as with two layers up and two down, lies closer to parallel spins, at +37 meV per Cr in the rougher runs, but isn't counted as the best other state. The list leaves out further states, from +54 up."]}}